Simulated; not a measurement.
{"reaction": "BiCl2(OEt) → BiCl2 + OEt", "what": "Loss of OEt from dichloro(ethoxo)bismuth as a radical, in the gas", "ligands": {"OEt": "ethoxo"}, "about": "Each species is calculated as one uncharged molecule in vacuum, in its lowest form found, whatever its form in a real solid, liquid or vapour. Molecules are chosen to fill series, and some have never been made.", "series": ["Loss of OEt from MCl2(OEt) as a radical, in the gas", "Loss of X from BiCl2X as a radical, in the gas", "Loss of OEt from Bi(OEt)Z2 as a radical, in the gas"], "method": {"program": "The DFT code, in Gaussian basis sets, with all electrons and scalar relativity (X2C).", "structures": "Shapes, conformers and spins were searched with the learned potential OrbMol-v2. The lowest few of each spin were then relaxed in PBE0-D3(BJ), which also gave the harmonic vibrations. That used x2c-TZVPPall on C and H, and the energies' basis on other atoms.", "energies": "Single points on those structures, each with a search for lower electronic states, in x2c-TZVPPall (quadruple zeta from K on) with added diffuse functions, and with no counterpoise correction. Open shells are unrestricted, and so is a singlet where that lowers it. Each species has the spin that is lowest in ωB97M-V, which is the main method. ωB97M(2) is a double hybrid.", "CCSD(T)": "On restricted Hartree–Fock orbitals, in x2c-TZVPPall, plus MP2's change on going to x2c-QZVPPall with added diffuse functions. Hf to Hg instead have cc-pwCVTZ-PP and cc-pwCVQZ-PP, with core potentials. The valence is correlated, with any shells just under it, and the rest is frozen. It isn't extrapolated to a complete basis.", "thermal_terms": "An ideal gas at 1 bar, of rigid rotors with PBE0-D3(BJ)'s unscaled harmonic vibrations. The entropy of modes under about 100 cm⁻¹ is damped by Grimme's formula. Only one conformer counts, so entropies and free energies of floppy molecules are rough. All the methods share these terms, and the spin–orbit shift.", "charges_and_bond_orders": "Intrinsic charges and spin populations come from the DFT code's own form of intrinsic atomic orbitals, and bond orders are Wiberg–Mayer indices in similar orbitals.", "spin_orbit_coupling": "Its shift is that of self-consistent two-component PBE0, in a triple-zeta basis with spin–orbit core potentials on heavy atoms. A light degenerate radical has its first-order lowering instead, and a free F, Cl or Br atom has its hydride's shift plus that lowering (an atom's from the DFT code's built-in PBE atom)."}, "check_against_measurements": "This reaction counts as unchecked, as the check had too few cases like it. On 36 measured main-group bond enthalpies (nearly all to H, halogens or alkyls, and none of them to Ga or In), ωB97M-V is off by a mean of 10 kJ/mol (3.1%), and passes the marks that were set beforehand.", "check_of_the_search": "Of 139 random reactions that were searched again, with 2.5 times the effort and other random starts, 0 of 263 species and 2 of 32 saddles came out over 4 kJ/mol lower. The largest fall in a barrier was 41 kJ/mol (13%). The reaction enthalpies moved by a mean of 0.1 kJ/mol (0.04%). That leaves out 1 whose repeat hadn't ended.", "products_less_reactants": {"enthalpy_at_298_K_kJ_per_mol": {"ωB97M-V": 246.5, "PBE0-D3(BJ)": 238.8, "r²SCAN-D4": 240.0, "ωB97M(2)": 263.1, "CCSD(T)": 263.2}, "agreement": "The 5 values agree on its sign. They span 24 kJ/mol, or 10% of ωB97M-V's.", "its_parts_kJ_per_mol": {"ωB97M-V electronic energy": 281.9, "spin–orbit shift": -21.6, "PBE0-D3(BJ) zero-point energy": -15.2, "heating to 298 K": 1.3}, "PBE0-D3(BJ)_entropy_at_298_K_J_per_mol_K": 185, "ωB97M-V_Gibbs_energy_at_1_bar_kJ_per_mol": {"298 K": 191, "500 K": 152, "700 K": 112}, "D3(BJ)_dispersion's_part_of_PBE0's_value_kJ_per_mol": 11.4}, "the_broken_bond_in_PBE0-D3(BJ)": {"ligand": "OEt", "distances_Å": {"Bi–O": 2.026}, "bond_order": 0.81, "relaxed_force_constant_N_per_m": 297, "ligand's_intrinsic_charge_e": -0.44, "ligand's_Bader_charge_e": -0.55, "electronic_energy_to_part_the_unrelaxed_fragments_kJ_per_mol": 284, "their_relaxation_afterwards_kJ_per_mol": {"the rest": 0, "the ligand": -11}}, "ceilings_on_the_rate": {"method": "A rough ceiling, as no path was searched: the equilibrium constant, times the rate at which the two products would rejoin if every collision of hard spheres 5 Å across did so, and at most kT/h. A barrier to rejoining, a change of spin or the need to line up makes the real rate lower, perhaps by powers of ten. It's the forward rate alone, in the high-pressure limit, so a small molecule at a reactor's pressure can be far slower, and a surface far faster. The rates aren't checked against measurements, and an error of 10 kJ/mol changes one 8-fold at 300 °C. The methods share their entropies, whose error can be tenfold too, and isn't in the spread.", "200 °C": {"log10_of_the_rate_per_s": {"ωB97M-V": -7.5, "PBE0-D3(BJ)": -6.7, "r²SCAN-D4": -6.8, "ωB97M(2)": -9.4, "CCSD(T)": -9.4}, "spread_across_methods_in_powers_of_ten": 2.7, "in_ωB97M-V": {"set_by": "the products' parting", "ΔH_kJ_per_mol": 245, "log10_of_the_prefactor_of_exp(−ΔH/RT)_per_s": 19.5}}, "300 °C": {"log10_of_the_rate_per_s": {"ωB97M-V": -2.8, "PBE0-D3(BJ)": -2.1, "r²SCAN-D4": -2.2, "ωB97M(2)": -4.3, "CCSD(T)": -4.3}, "spread_across_methods_in_powers_of_ten": 2.2, "in_ωB97M-V": {"set_by": "the products' parting", "ΔH_kJ_per_mol": 244, "log10_of_the_prefactor_of_exp(−ΔH/RT)_per_s": 19.5}}, "400 °C": {"log10_of_the_rate_per_s": {"ωB97M-V": 0.6, "PBE0-D3(BJ)": 1.2, "r²SCAN-D4": 1.1, "ωB97M(2)": -0.7, "CCSD(T)": -0.7}, "spread_across_methods_in_powers_of_ten": 1.9, "in_ωB97M-V": {"set_by": "the products' parting", "ΔH_kJ_per_mol": 243, "log10_of_the_prefactor_of_exp(−ΔH/RT)_per_s": 19.4}}}, "species": [{"species": "BiCl2(OEt)", "name": "dichloro(ethoxo)bismuth", "formula": "C2H5BiCl2O", "spin": "singlet", "starts_relaxed": {"by the learned potential": 32, "by DFT, until clearly higher": 3}, "in_PBE0-D3(BJ)": {"bonds_to_the_centre": [{"ligand": "Cl", "count": 2, "distances_Å": {"Bi–Cl": 2.439}, "bond_order": 0.81, "relaxed_force_constant_N_per_m": 189, "ligand's_intrinsic_charge_e": -0.41}, {"ligand": "OEt", "count": 1, "distances_Å": {"Bi–O": 2.026}, "bond_order": 0.81, "relaxed_force_constant_N_per_m": 297, "ligand's_intrinsic_charge_e": -0.44}], "angles_degrees": {"Cl–Bi–Cl": [96], "Cl–Bi–O": [98]}, "centre's_charge_e": {"intrinsic": 1.26, "Bader": 1.65}, "dipole_moment_D": 2.69, "highest_filled_level_eV": -8.16, "orbital_gap_eV": 6.31, "zero_point_energy_kJ_per_mol": 189.0, "entropy_at_298_K_J_per_mol_K": 413, "strongest_harmonic_infrared_bands_[cm⁻¹,km/mol]": [[318, 70], [606, 52], [925, 43], [1084, 144], [1123, 49]], "atoms_Å": "Bi 0.000 0.000 0.000; Cl -0.538 1.807 -1.548; Cl 1.971 -0.803 -1.193; C -2.545 -2.706 -2.242; C -1.455 -1.675 -2.087; O -1.325 -1.360 -0.707; H -3.496 -2.321 -1.870; H -2.300 -3.614 -1.689; H -2.667 -2.966 -3.296; H -1.700 -0.771 -2.654; H -0.505 -2.061 -2.471"}}, {"species": "BiCl2", "name": "bismuth dichloride", "formula": "BiCl2", "spin": "doublet", "⟨S²⟩_in_ωB97M-V": 0.753, "starts_relaxed": {"by the learned potential": 8, "by DFT, until clearly higher": 3}, "in_PBE0-D3(BJ)": {"bonds_to_the_centre": [{"ligand": "Cl", "count": 2, "distances_Å": {"Bi–Cl": 2.427}, "bond_order": 0.91, "relaxed_force_constant_N_per_m": 201, "ligand's_intrinsic_charge_e": -0.38}], "angles_degrees": {"Cl–Bi–Cl": [99]}, "centre's_charge_e": {"intrinsic": 0.76, "Bader": 1.06}, "centre's_intrinsic_spin_population": 0.92, "dipole_moment_D": 3.56, "highest_filled_level_eV": -6.25, "orbital_gap_eV": 2.89, "zero_point_energy_kJ_per_mol": 4.7, "entropy_at_298_K_J_per_mol_K": 319, "strongest_harmonic_infrared_bands_[cm⁻¹,km/mol]": [[106, 2], [327, 71], [347, 27]], "atoms_Å": "Bi 0.000 0.000 0.000; Cl 1.203 -1.969 0.754; Cl -2.207 -0.580 0.827"}}, {"species": "OEt", "name": "ethoxyl radical", "formula": "C2H5O", "smiles": "CC[O]", "spin": "doublet", "⟨S²⟩_in_ωB97M-V": 0.754}], "run_times": ["search over shapes, conformers and spins, with the learned potential OrbMol-v2, 3 runs (3 to 11 atoms): 9 to 49 s each on 4 vCPUs (AMD EPYC).", "PBE0-D3(BJ) relaxations and vibrations, in the DFT code (11 atoms): 260 s on 8 vCPUs (AMD EPYC).", "single points in four functionals, with PBE0's charges and bond orders, in the DFT code (11 atoms): 88 s on 8 vCPUs (AMD EPYC).", "PBE0-D3(BJ) relaxations and vibrations, in the DFT code, 2 runs (3 to 8 atoms): 45 to 240 s each on 4 vCPUs (AMD EPYC).", "single points in four functionals, with PBE0's charges and bond orders, in the DFT code, 2 runs (3 to 8 atoms): 31 to 51 s each on 4 vCPUs (AMD EPYC).", "PBE0 single points without and with spin–orbit coupling, in the DFT code, 3 runs (3 to 11 atoms): 18 to 20 s each on 4 vCPUs (AMD EPYC).", "CCSD(T) in a triple-zeta basis, and MP2 in a quadruple-zeta one, in the DFT code (11 atoms): 103 s on 16 vCPUs (AMD EPYC).", "CCSD(T) in a triple-zeta basis, and MP2 in a quadruple-zeta one, in the DFT code, 2 runs (3 to 8 atoms): 27 to 29 s each on 8 vCPUs (AMD EPYC).", "PBE0-D3(BJ) single points of the two unrelaxed fragments, in the DFT code (3 atoms): 18 s on 4 vCPUs (AMD EPYC)."]}